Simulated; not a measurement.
{"formula": "RbNaPdF6", "space_group": "P312", "property": "refractive index and optical absorption", "method": {"name": "r²SCAN by independent particles, moved to HSE06's gap, without excitons, local fields, phonons or spin–orbit coupling", "program": "dft", "known_error": "In our tests on 54 crystals with direct gaps over 1.2 eV, it missed the refractive index measured below the gap by 3% on average, while Abbe numbers were about a quarter too high, and absorption near the edge was often only half the measured."}, "notes": ["If this gap lies between the filled and the empty d levels of Pd, excitations within that shell can absorb light far below it.", "The onsets share the error of HSE06's gap. We have no test on such crystals, and in our tests on nine compounds of Pd, Pt or Ir without moments, none an oxide, fluoride or chloride, HSE06 missed the measured gap by 0.3 eV on average, either way.", "The remaining notes are on the crystal's structure and ground state.", "In our tests on compounds of Rh, Ir, Pd, Pt or Au with oxygen or a halogen, the gap in r²SCAN was typically 30 to 50% narrower than HSE06's, which may itself be too wide."], "caution": "Some of these results are doubtful; see the notes after them.", "structure": {"cell": {"a": 5.654, "c": 5.893}, "sites": [["Rb", "1a", 0, 0, 0], ["Na", "1d", "1/3", "2/3", 0.5], ["Pd", "1f", "2/3", "1/3", 0.5], ["F", "6l", 0.3923, 0.0496, 0.6851]], "relaxed_in": "r²SCAN", "starting_structure": "a calculated one from the Alexandria database"}, "values": {"refractive_index_at_long_wavelengths": 1.51, "electronic_permittivity": 2.28, "refractive_index_at_589_nm": 1.53, "refractive_index_at_589_nm_by_polarisation": {"across c": 1.53, "along c": 1.52}, "birefringence_at_long_wavelengths": 0.01, "birefringence_at_589_nm": 0.011, "abbe_number": 34, "onset_of_direct_absorption_at_1_per_μm_eV": 4.76, "onset_above_band_gap_eV": 0.05, "onset_of_direct_absorption_at_10_per_μm_eV": 6.46, "direct_absorption_at_589_nm_per_μm": 0, "efficiency_of_an_ideal_solar_cell_0.5_μm_thick_by_direct_absorption_percent": 0.0}, "ground_state": {"method": "r²SCAN", "program": "dft", "energy_above_hull_meV_per_atom": 24, "magnetic_order": "none"}, "notes_on_the_results": {"notes": ["Every transition is moved up by 1.81 eV, which makes the least direct gap 4.72 eV, as in HSE06. That is also its band gap, to within 0.02 eV.", "The transition across r²SCAN's least direct gap, at L, is forbidden or nearly so: its Kane energy 2|p|²/m is under 0.01 eV. The first transition at that point whose mean Kane energy is 1 eV or more lies 1.96 eV higher.", "The polarisations' onsets lie close together: their spread, from where one reaches 1 per μm to where all do, is 0.03 eV.", "Up to 12 eV, the mean ε₂, smoothed by 0.1 eV, has peaks of 0.20 at 4.9 eV, 5.7 at 6.6 eV and 15 at 7.7 eV.", "Spin–orbit coupling, which is left out, narrows the band gap by 0.07 eV, and may move the onsets by as much."]}, "run_times": {"this_property": ["HSE06 single point with band energies (9 atoms, 4×4×4 k-mesh, bands at 1 k-point): 26 s on 16 vCPUs (Intel Xeon).", "r²SCAN single point with independent-particle optics (9 atoms, 5×5×5 k-mesh, 77 bands, k·p interpolation between the k-points): 22 s on 4 vCPUs (Intel Xeon).", "r²SCAN single point with independent-particle optics (9 atoms, 5×5×5 k-mesh, 1 k-point for the optics, 22 empty bands): 13 s on 4 vCPUs (Intel Xeon).", "Together these used 9.3 vCPU-minutes."]}}